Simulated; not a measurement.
{"formula": "KMn2O(HPO4)(PO4)", "space_group": "P2_1/m", "property": "Bader charges", "method": {"name": "r²SCAN+U (U = 1.7 eV on Mn), with Bader's analysis of the density", "program": "our DFT code", "known_error": "In our tests on over 100 crystals, our DFT code's and VASP's mean charges of an element differed by 0.01 e in the median, and by about 0.3 e at most, in perchlorates, where our DFT code's match a calculation with all the electrons."}, "notes": ["Sites are numbered by element in the order of the structure's list, and are given only where an element's atoms differ by 0.05 e or more.", "A Bader charge is not an oxidation state: in a salt it's usually smaller, and in an alloy it also counts how the atoms share the space.", "Our own script averages the atoms' charges, and gives any maximum of the density on a bond between two like atoms of a non-metal or metalloid to those atoms.", "The remaining notes are on the crystal's structure and ground state.", "In our tests on oxides, the gap in r²SCAN with a U missed measured ones by 0.5 eV on average, and was about as often too wide as too narrow.", "r²SCAN+U can choose the wrong magnetic order, or give one to a crystal that really has none."], "values": {"mean_charges_e": {"K": 0.88, "Mn": 1.92, "H": 0.66, "P": 3.88, "O": -1.46}, "charges_of_unlike_sites_e": {"O1": -1.49, "O2": -1.47, "O3": -1.51, "O4": -1.46, "O5": -1.15, "O6": -1.55, "O7": -1.48}, "mean_basin_volumes_Å3": {"K": 18.6, "Mn": 8.1, "H": 1.6, "P": 2.8, "O": 15.2}}, "structure": {"cell": {"a": 6.253, "b": 6.911, "c": 8.85, "beta": 107.56}, "sites": [["K", "2e", 0.4472, 0.25, 0.8287], ["Mn", "2a", 0, 0, 0], ["Mn", "2e", 0.9627, 0.25, 0.2871], ["H", "2e", 0.5799, 0.25, 0.4941], ["P", "2e", 0.3895, 0.25, 0.1904], ["P", "2e", 0.9324, 0.25, 0.6543], ["O", "2e", 0.0196, 0.25, 0.5114], ["O", "2e", 0.2877, 0.25, 0.3285], ["O", "2e", 0.6433, 0.25, 0.2629], ["O", "2e", 0.6672, 0.25, 0.6059], ["O", "2e", 0.9179, 0.25, 0.0624], ["O", "4f", 0.0165, 0.0709, 0.7566], ["O", "4f", 0.3153, 0.0685, 0.0852]], "relaxed_in": "r²SCAN+U (U = 1.7 eV on Mn)", "starting_structure": "a measured one from the Crystallography Open Database"}, "ground_state": {"method": "r²SCAN+U", "program": "our DFT code", "energy_above_hull_meV_per_atom": 0, "magnetic_order": "ferromagnetic"}, "run_times": {"this_property": ["Our DFT code, r²SCAN+U single point with Bader charges (30 atoms, 120 k-points, spin-polarised): 68 s on 16 vCPUs (AMD EPYC)."]}}